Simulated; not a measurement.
{"material": "amorphous Ta₀.₈Mg₀.₂O₂.₂ on GaN", "family": "amorphous insulators on GaN and silicon carbide", "design": {"channel": "GaN", "host": "Ta", "guest": "Mg", "share": 0.2, "nitrogen": 0}, "what": "one periodic stack of amorphous Ta₀.₈Mg₀.₂O₂.₂ and GaN(0001), with two interfaces", "formula": "Ga120Mg7Ta28H18N120O86", "method": "Quenched from the melt with the learned potential PET-MAD, and partly relaxed in r²SCAN with the channel's inner planes held. The barriers use this stack's line-up, HSE06 edges for the channel, and dielectric-dependent PBE0 edges for the vibrating glass. The channel is two mirrored halves, whose backs are capped with hydrogen and face each other across a gap.", "check_against_measurements": {"summary": "Barriers for holes were compared with 18 photoemission values from three groups, mostly of simple oxides on GaN. A change of insulator within one group's values was 0.63 eV off, against 1.03 eV for predicting no change, but among the metal oxides alone it was hardly better than predicting no change. Barriers for electrons failed the same check (1.6 eV off, no better than no change), and oxynitrides, the interface's own dipole and the other properties are unchecked.", "properties": {"barrier for holes": {"bar": "missed, with an error in a change of 0.63 eV, where 0.5 was allowed and predicting no change gives 1.03", "least_change_taken_as_resolved": "0.65 eV"}}, "failed": {"barrier for electrons": "an error in a change of 1.63 eV, against a bar of 0.50 and 1.60 for predicting no change"}}, "known_limit": "Against 12 measured cases on GaN and SiC, ten of this method's conduction edges were within about 0.8 eV, as often high as low. MgO's was about 3 eV too low, and that of an oxide of Al and Ti 1.5 eV too high. So a change in the barrier for electrons between insulators was no better than predicting none.", "caveats": ["By our own rule, a cell is partly crystallised if its cations' strongest Bragg peak is over half a perfect crystal's. Glassy ones have 0.15 to 0.4 of it, and some lie between.", "The hybrid's gaps of these glasses can miss those of real films by about 2 eV either way. Silica's is 9.9 eV against a measured 8.9 (Afanas'ev and Stesmans, 2000), and MgO's barriers on GaN are 2.3 eV for holes and 0.1 for electrons, against a measured 1.2 and 2.8 (Supardan and colleagues, 2019)."], "against_photoemission": "This very pair wasn't compared. In the check's Ta₂O₅ on GaN, the insulator's conduction edge over the channel's valence edge is 0.78 eV above one group's measured value, and the barrier for holes is 0.44 eV above one group's measured value. This design may miss by another amount.", "quench_ps": 13.8, "partly_crystallised": false, "strongest_bragg_peak_of_the_cations": 0.194, "barriers_ev": {"electrons": 1.151, "holes": 1.604}, "r2scan_gap_at_one_k_point_ev": 2.273, "largest_force_left_ev_angstrom": 0.077, "structure_from_learned_potential": {"lattice_angstrom": [[9.567, 5.524, 0.0], [-9.567, 5.524, 0.0], [0.0, 0.0, 48.37]], "sites_fractional": [["Ga", 0.9983, 0.4995, 0.5806], ["Ga", 0.1698, 0.8336, 0.5793], ["Ga", 0.997, 0.9987, 0.5785], ["Ga", 0.1655, 0.3315, 0.5791], ["Ga", 0.3373, 0.6673, 0.5799], ["Ga", 0.3308, 0.1656, 0.5794], ["Ga", 0.5016, 0.4977, 0.5804], ["Ga", 0.6655, 0.8325, 0.5808], ["Ga", 0.5013, 0.9987, 0.5805], ["Ga", 0.6641, 0.3308, 0.5808], ["Ga", 0.8376, 0.6651, 0.5809], ["Ga", 0.8321, 0.1679, 0.5813], ["N", 0.1677, 0.6646, 0.5673], ["N", 0.3346, 0.9999, 0.5672], ["N", 0.1642, 0.1644, 0.5657], ["N", 0.3349, 0.4986, 0.5669], ["N", 0.5016, 0.8332, 0.5662], ["N", 0.4984, 0.3313, 0.5666], ["N", 0.6701, 0.6664, 0.5679], ["N", 0.8306, 0.9997, 0.567], ["N", 0.665, 0.1651, 0.5669], ["N", 0.8321, 0.4985, 0.5668], ["N", 0.0014, 0.8329, 0.567], ["N", 0.9999, 0.3348, 0.5672], ["Ga", 0.1668, 0.6658, 0.5267], ["Ga", 0.3341, 0.0002, 0.5266], ["Ga", 0.1666, 0.1666, 0.526], ["Ga", 0.3339, 0.4999, 0.5266], ["Ga", 0.5005, 0.8336, 0.5264], ["Ga", 0.5002, 0.3333, 0.5265], ["Ga", 0.6673, 0.6668, 0.527], ["Ga", 0.8324, 0.0001, 0.5267], ["Ga", 0.6664, 0.1664, 0.5268], ["Ga", 0.8329, 0.4996, 0.5267], ["Ga", 0.9998, 0.833, 0.5264], ["Ga", 0.9996, 0.3334, 0.5267], ["N", 0.0, 0.5, 0.5131], ["N", 0.1667, 0.8333, 0.5131], ["N", 0.0, 0.0, 0.5131], ["N", 0.1667, 0.3333, 0.5131], ["N", 0.3333, 0.6667, 0.5131], ["N", 0.3333, 0.1667, 0.5131], ["N", 0.5, 0.5, 0.5131], ["N", 0.6667, 0.8333, 0.5131], ["N", 0.5, 0.0, 0.5131], ["N", 0.6667, 0.3333, 0.5131], ["N", 0.8333, 0.6667, 0.5131], ["N", 0.8333, 0.1667, 0.5131], ["Ga", 0.0, 0.5, 0.4727], ["Ga", 0.1667, 0.8333, 0.4727], ["Ga", 0.0, 0.0, 0.4727], ["Ga", 0.1667, 0.3333, 0.4727], ["Ga", 0.3333, 0.6667, 0.4727], ["Ga", 0.3333, 0.1667, 0.4727], ["Ga", 0.5, 0.5, 0.4727], ["Ga", 0.6667, 0.8333, 0.4727], ["Ga", 0.5, 0.0, 0.4727], ["Ga", 0.6667, 0.3333, 0.4727], ["Ga", 0.8333, 0.6667, 0.4727], ["Ga", 0.8333, 0.1667, 0.4727], ["N", 0.1667, 0.6667, 0.4594], ["N", 0.3333, 1.0, 0.4594], ["N", 0.1667, 0.1667, 0.4594], ["N", 0.3333, 0.5, 0.4594], ["N", 0.5, 0.8333, 0.4594], ["N", 0.5, 0.3333, 0.4594], ["N", 0.6667, 0.6667, 0.4594], ["N", 0.8333, 1.0, 0.4594], ["N", 0.6667, 0.1667, 0.4594], ["N", 0.8333, 0.5, 0.4594], ["N", 0.0, 0.8333, 0.4594], ["N", 1.0, 0.3333, 0.4594], ["Ga", 0.1667, 0.6667, 0.419], ["Ga", 0.3333, 1.0, 0.419], ["Ga", 0.1667, 0.1667, 0.419], ["Ga", 0.3333, 0.5, 0.419], ["Ga", 0.5, 0.8333, 0.419], ["Ga", 0.5, 0.3333, 0.419], ["Ga", 0.6667, 0.6667, 0.419], ["Ga", 0.8333, 1.0, 0.419], ["Ga", 0.6667, 0.1667, 0.419], ["Ga", 0.8333, 0.5, 0.419], ["Ga", 0.0, 0.8333, 0.419], ["Ga", 1.0, 0.3333, 0.419], ["N", 0.0, 0.5, 0.4057], ["N", 0.1667, 0.8333, 0.4057], ["N", 0.0, 0.0, 0.4057], ["N", 0.1667, 0.3333, 0.4057], ["N", 0.3333, 0.6667, 0.4057], ["N", 0.3333, 0.1667, 0.4057], ["N", 0.5, 0.5, 0.4057], ["N", 0.6667, 0.8333, 0.4057], ["N", 0.5, 0.0, 0.4057], ["N", 0.6667, 0.3333, 0.4057], ["N", 0.8333, 0.6667, 0.4057], ["N", 0.8333, 0.1667, 0.4057], ["Ga", 0.0, 0.5, 0.3653], ["Ga", 0.1667, 0.8333, 0.3653], ["Ga", 0.0, 0.0, 0.3653], ["Ga", 0.1667, 0.3333, 0.3653], ["Ga", 0.3333, 0.6667, 0.3653], ["Ga", 0.3333, 0.1667, 0.3653], ["Ga", 0.5, 0.5, 0.3653], ["Ga", 0.6667, 0.8333, 0.3653], ["Ga", 0.5, 0.0, 0.3653], ["Ga", 0.6667, 0.3333, 0.3653], ["Ga", 0.8333, 0.6667, 0.3653], ["Ga", 0.8333, 0.1667, 0.3653], ["N", 0.1667, 0.6667, 0.3521], ["N", 0.3333, 1.0, 0.3521], ["N", 0.1667, 0.1667, 0.3521], ["N", 0.3333, 0.5, 0.3521], ["N", 0.5, 0.8333, 0.3521], ["N", 0.5, 0.3333, 0.3521], ["N", 0.6667, 0.6667, 0.3521], ["N", 0.8333, 1.0, 0.3521], ["N", 0.6667, 0.1667, 0.3521], ["N", 0.8333, 0.5, 0.3521], ["N", 0.0, 0.8333, 0.3521], ["N", 1.0, 0.3333, 0.3521], ["H", 0.3333, 1.0, 0.331], ["H", 0.1667, 0.1667, 0.331], ["H", 0.3333, 0.5, 0.331], ["H", 0.5, 0.8333, 0.331], ["H", 0.6667, 0.6667, 0.331], ["H", 0.6667, 0.1667, 0.331], ["H", 0.8333, 0.5, 0.331], ["H", 0.0, 0.8333, 0.331], ["H", 1.0, 0.3333, 0.331], ["Ga", 0.9971, 0.4982, 0.0012], ["Ga", 0.1658, 0.8315, 0.0019], ["Ga", 0.9975, 0.9992, 0.0002], ["Ga", 0.1694, 0.3366, 0.0006], ["Ga", 0.3378, 0.6711, 0.9996], ["Ga", 0.3357, 0.1668, 0.9997], ["Ga", 0.5005, 0.5015, 0.9993], ["Ga", 0.667, 0.8376, 0.0003], ["Ga", 0.499, 0.9996, 0.001], ["Ga", 0.6653, 0.3344, 0.999], ["Ga", 0.8331, 0.6686, 0.9993], ["Ga", 0.8343, 0.1667, 0.0003], ["N", 0.1665, 0.6639, 0.013], ["N", 0.3326, 0.9998, 0.0142], ["N", 0.1676, 0.1673, 0.0121], ["N", 0.3355, 0.5025, 0.0128], ["N", 0.5017, 0.8361, 0.0145], ["N", 0.4994, 0.3342, 0.0131], ["N", 0.6669, 0.6698, 0.0127], ["N", 0.8333, 0.0021, 0.0142], ["N", 0.6678, 0.1692, 0.0122], ["N", 0.8315, 0.5012, 0.0132], ["N", 0.9986, 0.8327, 0.0132], ["N", 0.0005, 0.3322, 0.0139], ["Ga", 0.1672, 0.6661, 0.0536], ["Ga", 0.3336, 0.0004, 0.054], ["Ga", 0.167, 0.1666, 0.0531], ["Ga", 0.3342, 0.5007, 0.0533], ["Ga", 0.5005, 0.8337, 0.054], ["Ga", 0.5, 0.3335, 0.0533], ["Ga", 0.6667, 0.6672, 0.0532], ["Ga", 0.8331, 0.0002, 0.0539], ["Ga", 0.667, 0.1673, 0.0532], ["Ga", 0.8328, 0.5002, 0.0534], ["Ga", 0.9993, 0.8329, 0.0536], ["Ga", 0.0, 0.3328, 0.0539], ["N", 0.0, 0.5, 0.0669], ["N", 0.1667, 0.8333, 0.0669], ["N", 0.0, 0.0, 0.0669], ["N", 0.1667, 0.3333, 0.0669], ["N", 0.3333, 0.6667, 0.0669], ["N", 0.3333, 0.1667, 0.0669], ["N", 0.5, 0.5, 0.0669], ["N", 0.6667, 0.8333, 0.0669], ["N", 0.5, 0.0, 0.0669], ["N", 0.6667, 0.3333, 0.0669], ["N", 0.8333, 0.6667, 0.0669], ["N", 0.8333, 0.1667, 0.0669], ["Ga", 0.0, 0.5, 0.1074], ["Ga", 0.1667, 0.8333, 0.1074], ["Ga", 0.0, 0.0, 0.1074], ["Ga", 0.1667, 0.3333, 0.1074], ["Ga", 0.3333, 0.6667, 0.1074], ["Ga", 0.3333, 0.1667, 0.1074], ["Ga", 0.5, 0.5, 0.1074], ["Ga", 0.6667, 0.8333, 0.1074], ["Ga", 0.5, 0.0, 0.1074], ["Ga", 0.6667, 0.3333, 0.1074], ["Ga", 0.8333, 0.6667, 0.1074], ["Ga", 0.8333, 0.1667, 0.1074], ["N", 0.1667, 0.6667, 0.1206], ["N", 0.3333, 1.0, 0.1206], ["N", 0.1667, 0.1667, 0.1206], ["N", 0.3333, 0.5, 0.1206], ["N", 0.5, 0.8333, 0.1206], ["N", 0.5, 0.3333, 0.1206], ["N", 0.6667, 0.6667, 0.1206], ["N", 0.8333, 1.0, 0.1206], ["N", 0.6667, 0.1667, 0.1206], ["N", 0.8333, 0.5, 0.1206], ["N", 0.0, 0.8333, 0.1206], ["N", 1.0, 0.3333, 0.1206], ["Ga", 0.1667, 0.6667, 0.1611], ["Ga", 0.3333, 1.0, 0.1611], ["Ga", 0.1667, 0.1667, 0.1611], ["Ga", 0.3333, 0.5, 0.1611], ["Ga", 0.5, 0.8333, 0.1611], ["Ga", 0.5, 0.3333, 0.1611], ["Ga", 0.6667, 0.6667, 0.1611], ["Ga", 0.8333, 1.0, 0.1611], ["Ga", 0.6667, 0.1667, 0.1611], ["Ga", 0.8333, 0.5, 0.1611], ["Ga", 0.0, 0.8333, 0.1611], ["Ga", 1.0, 0.3333, 0.1611], ["N", 0.0, 0.5, 0.1743], ["N", 0.1667, 0.8333, 0.1743], ["N", 0.0, 0.0, 0.1743], ["N", 0.1667, 0.3333, 0.1743], ["N", 0.3333, 0.6667, 0.1743], ["N", 0.3333, 0.1667, 0.1743], ["N", 0.5, 0.5, 0.1743], ["N", 0.6667, 0.8333, 0.1743], ["N", 0.5, 0.0, 0.1743], ["N", 0.6667, 0.3333, 0.1743], ["N", 0.8333, 0.6667, 0.1743], ["N", 0.8333, 0.1667, 0.1743], ["Ga", 0.0, 0.5, 0.2148], ["Ga", 0.1667, 0.8333, 0.2148], ["Ga", 0.0, 0.0, 0.2148], ["Ga", 0.1667, 0.3333, 0.2148], ["Ga", 0.3333, 0.6667, 0.2148], ["Ga", 0.3333, 0.1667, 0.2148], ["Ga", 0.5, 0.5, 0.2148], ["Ga", 0.6667, 0.8333, 0.2148], ["Ga", 0.5, 0.0, 0.2148], ["Ga", 0.6667, 0.3333, 0.2148], ["Ga", 0.8333, 0.6667, 0.2148], ["Ga", 0.8333, 0.1667, 0.2148], ["N", 0.1667, 0.6667, 0.228], ["N", 0.3333, 1.0, 0.228], ["N", 0.1667, 0.1667, 0.228], ["N", 0.3333, 0.5, 0.228], ["N", 0.5, 0.8333, 0.228], ["N", 0.5, 0.3333, 0.228], ["N", 0.6667, 0.6667, 0.228], ["N", 0.8333, 1.0, 0.228], ["N", 0.6667, 0.1667, 0.228], ["N", 0.8333, 0.5, 0.228], ["N", 0.0, 0.8333, 0.228], ["N", 1.0, 0.3333, 0.228], ["H", 0.3333, 1.0, 0.2491], ["H", 0.1667, 0.1667, 0.2491], ["H", 0.3333, 0.5, 0.2491], ["H", 0.5, 0.8333, 0.2491], ["H", 0.6667, 0.6667, 0.2491], ["H", 0.6667, 0.1667, 0.2491], ["H", 0.8333, 0.5, 0.2491], ["H", 0.0, 0.8333, 0.2491], ["H", 1.0, 0.3333, 0.2491], ["O", 0.0343, 0.712, 0.8951], ["Ta", 0.3029, 0.9799, 0.9432], ["O", 0.5305, 0.5951, 0.7392], ["O", 0.6512, 0.9468, 0.6624], ["O", 0.9638, 0.8922, 0.767], ["O", 0.6132, 0.4909, 0.7834], ["O", 0.3958, 0.6523, 0.7819], ["O", 0.0371, 0.3716, 0.8323], ["O", 0.8897, 0.8911, 0.911], ["O", 0.8411, 0.1363, 0.7042], ["O", 0.0107, 0.1566, 0.6631], ["O", 0.0479, 0.4589, 0.9104], ["Ta", 0.5089, 0.4174, 0.7545], ["Ta", 0.0153, 0.3418, 0.9434], ["O", 0.7888, 0.4826, 0.9112], ["O", 0.2969, 0.0053, 0.7662], ["O", 0.9534, 0.5535, 0.8488], ["O", 0.8136, 0.6521, 0.9608], ["Mg", 0.8223, 0.0238, 0.6391], ["Ta", 0.0991, 0.8595, 0.7736], ["O", 0.594, 0.136, 0.7089], ["Ta", 0.4824, 0.8309, 0.6429], ["O", 0.5339, 0.2532, 0.7473], ["Ta", 0.3367, 0.222, 0.6905], ["O", 0.1827, 0.9915, 0.9159], ["O", 0.103, 0.1725, 0.811], ["Ta", 0.0302, 0.9942, 0.8347], ["Ta", 0.0254, 0.5387, 0.8151], ["Mg", 0.3412, 0.4862, 0.635], ["O", 0.1035, 0.1014, 0.7109], ["O", 0.3649, 0.6662, 0.6174], ["O", 0.1446, 0.0518, 0.8683], ["Ta", 0.0722, 0.9101, 0.7018], ["O", 0.3959, 0.6129, 0.6666], ["O", 0.1773, 0.3235, 0.6171], ["O", 0.6715, 0.4957, 0.72], ["O", 0.9338, 0.8273, 0.856], ["O", 0.9843, 0.1772, 0.9183], ["O", 0.8015, 0.3802, 0.675], ["Ta", 0.256, 0.617, 0.6869], ["O", 0.6719, 0.878, 0.9627], ["O", 0.7906, 0.1325, 0.7738], ["O", 0.6741, 0.9605, 0.917], ["O", 0.3652, 0.8212, 0.6719], ["Mg", 0.6478, 0.992, 0.7011], ["O", 0.0455, 0.6793, 0.7897], ["O", 0.653, 0.8538, 0.7688], ["O", 0.3149, 0.6649, 0.7241], ["O", 0.1728, 0.8348, 0.9637], ["O", 0.1861, 0.0522, 0.6673], ["Ta", 0.401, 0.6649, 0.8228], ["Mg", 0.1275, 0.2006, 0.8903], ["O", 0.1668, 0.3591, 0.9619], ["Ta", 0.4813, 0.7413, 0.7479], ["O", 0.5449, 0.8548, 0.8181], ["O", 0.3112, 0.0431, 0.7091], ["Ta", 0.7186, 0.9714, 0.7999], ["Ta", 0.0207, 0.6799, 0.6398], ["O", 0.7424, 0.12, 0.8266], ["O", 0.8493, 0.9402, 0.816], ["O", 0.1012, 0.439, 0.7829], ["O", 0.2308, 0.6531, 0.8268], ["Ta", 0.4978, 0.849, 0.9379], ["O", 0.3119, 0.3188, 0.6602], ["Ta", 0.6893, 0.6837, 0.7092], ["O", 0.855, 0.6738, 0.6203], ["Ta", 0.431, 0.0596, 0.7386], ["O", 0.8306, 0.1773, 0.6185], ["Ta", 0.6697, 0.503, 0.9426], ["Mg", 0.4966, 0.3185, 0.6357], ["O", 0.5222, 0.2883, 0.6786], ["Ta", 0.4452, 0.555, 0.8919], ["Ta", 0.9089, 0.3162, 0.7634], ["O", 0.1365, 0.4165, 0.6921], ["O", 0.4831, 0.922, 0.7428], ["O", 0.8684, 0.4014, 0.7946], ["O", 0.6593, 0.3509, 0.9609], ["O", 0.6688, 0.6457, 0.6732], ["O", 0.4354, 0.687, 0.9126], ["O", 0.1556, 0.8088, 0.6176], ["O", 0.9733, 0.5079, 0.6189], ["O", 0.4805, 0.9901, 0.9628], ["O", 0.5126, 0.4958, 0.6189], ["Ta", 0.8875, 0.226, 0.8504], ["O", 0.4845, 0.9585, 0.618], ["O", 0.4816, 0.6453, 0.8566], ["Ta", 0.148, 0.1552, 0.6381], ["O", 0.6548, 0.3236, 0.6181], ["O", 0.3148, 0.1697, 0.6174], ["O", 0.8763, 0.8268, 0.711], ["O", 0.3295, 0.4611, 0.8216], ["O", 0.8322, 0.367, 0.7344], ["O", 0.3443, 0.144, 0.962], ["Ta", 0.6936, 0.3355, 0.7053], ["Ta", 0.9342, 0.5096, 0.8902], ["O", 0.2821, 0.3884, 0.8905], ["O", 0.9574, 0.9844, 0.9634], ["O", 0.0357, 0.2783, 0.7429], ["O", 0.3864, 0.9073, 0.9173], ["O", 0.8339, 0.3111, 0.8766], ["O", 0.3802, 0.7089, 0.9632], ["O", 0.1087, 0.6169, 0.6662], ["O", 0.9671, 0.1222, 0.8616], ["O", 0.8574, 0.1728, 0.9608], ["O", 0.9962, 0.0162, 0.617], ["Mg", 0.6805, 0.6652, 0.6335], ["O", 0.1264, 0.9379, 0.8118], ["Ta", 0.0279, 0.878, 0.8919], ["Ta", 0.0274, 0.2237, 0.7041], ["Ta", 0.8425, 0.0021, 0.9371], ["O", 0.6114, 0.8054, 0.7134], ["O", 0.0114, 0.7873, 0.6711], ["O", 0.1045, 0.8221, 0.7312], ["O", 0.3242, 0.339, 0.7712], ["Mg", 0.8143, 0.3271, 0.636], ["O", 0.5832, 0.5276, 0.9071], ["Ta", 0.2014, 0.3476, 0.7961], ["O", 0.5212, 0.5016, 0.9615], ["O", 0.3641, 0.3389, 0.7185], ["O", 0.6667, 0.8275, 0.6194], ["O", 0.9754, 0.4594, 0.9638]]}, "structure_after_r2scan": {"lattice_angstrom": [[9.567, 5.524, 0.0], [-9.567, 5.524, 0.0], [0.0, 0.0, 48.37]], "sites_fractional": [["Ga", 0.9981, 0.4985, 0.5801], ["Ga", 0.169, 0.832, 0.5794], ["Ga", 0.9967, 0.9982, 0.5789], ["Ga", 0.1648, 0.3309, 0.5792], ["Ga", 0.3374, 0.667, 0.5801], ["Ga", 0.3294, 0.1642, 0.5794], ["Ga", 0.5011, 0.4965, 0.5801], ["Ga", 0.6649, 0.8317, 0.5807], ["Ga", 0.5009, 0.9982, 0.5804], ["Ga", 0.6638, 0.3298, 0.5805], ["Ga", 0.8377, 0.664, 0.5807], ["Ga", 0.8317, 0.1667, 0.5809], ["N", 0.1679, 0.6641, 0.5672], ["N", 0.3339, 0.9988, 0.5673], ["N", 0.1633, 0.1637, 0.566], ["N", 0.3344, 0.4981, 0.567], ["N", 0.5014, 0.8328, 0.5663], ["N", 0.4974, 0.3299, 0.5666], ["N", 0.67, 0.6658, 0.5679], ["N", 0.8306, 0.9985, 0.567], ["N", 0.6648, 0.1642, 0.5668], ["N", 0.8317, 0.4977, 0.5666], ["N", 0.0014, 0.8327, 0.5672], ["N", 0.9996, 0.3335, 0.567], ["Ga", 0.1669, 0.6658, 0.5266], ["Ga", 0.334, 0.0001, 0.5266], ["Ga", 0.1664, 0.1665, 0.526], ["Ga", 0.3337, 0.4999, 0.5266], ["Ga", 0.5005, 0.8336, 0.5263], ["Ga", 0.5, 0.3331, 0.5265], ["Ga", 0.6674, 0.6668, 0.527], ["Ga", 0.8324, 0.0, 0.5266], ["Ga", 0.6664, 0.1663, 0.5267], ["Ga", 0.8328, 0.4996, 0.5265], ["Ga", 0.9999, 0.8331, 0.5265], ["Ga", 0.9997, 0.3333, 0.5266], ["N", 0.0, 0.5, 0.5131], ["N", 0.1667, 0.8333, 0.5131], ["N", 0.0, 0.0, 0.5131], ["N", 0.1667, 0.3333, 0.5131], ["N", 0.3333, 0.6667, 0.5131], ["N", 0.3333, 0.1667, 0.5131], ["N", 0.5, 0.5, 0.5131], ["N", 0.6667, 0.8333, 0.5131], ["N", 0.5, 0.0, 0.5131], ["N", 0.6667, 0.3333, 0.5131], ["N", 0.8333, 0.6667, 0.5131], ["N", 0.8333, 0.1667, 0.5131], ["Ga", 0.0, 0.5, 0.4727], ["Ga", 0.1667, 0.8333, 0.4727], ["Ga", 0.0, 0.0, 0.4727], ["Ga", 0.1667, 0.3333, 0.4727], ["Ga", 0.3333, 0.6667, 0.4727], ["Ga", 0.3333, 0.1667, 0.4727], ["Ga", 0.5, 0.5, 0.4727], ["Ga", 0.6667, 0.8333, 0.4727], ["Ga", 0.5, 0.0, 0.4727], ["Ga", 0.6667, 0.3333, 0.4727], ["Ga", 0.8333, 0.6667, 0.4727], ["Ga", 0.8333, 0.1667, 0.4727], ["N", 0.1667, 0.6667, 0.4594], ["N", 0.3333, 1.0, 0.4594], ["N", 0.1667, 0.1667, 0.4594], ["N", 0.3333, 0.5, 0.4594], ["N", 0.5, 0.8333, 0.4594], ["N", 0.5, 0.3333, 0.4594], ["N", 0.6667, 0.6667, 0.4594], ["N", 0.8333, 1.0, 0.4594], ["N", 0.6667, 0.1667, 0.4594], ["N", 0.8333, 0.5, 0.4594], ["N", 0.0, 0.8333, 0.4594], ["N", 1.0, 0.3333, 0.4594], ["Ga", 0.1667, 0.6667, 0.419], ["Ga", 0.3333, 1.0, 0.419], ["Ga", 0.1667, 0.1667, 0.419], ["Ga", 0.3333, 0.5, 0.419], ["Ga", 0.5, 0.8333, 0.419], ["Ga", 0.5, 0.3333, 0.419], ["Ga", 0.6667, 0.6667, 0.419], ["Ga", 0.8333, 1.0, 0.419], ["Ga", 0.6667, 0.1667, 0.419], ["Ga", 0.8333, 0.5, 0.419], ["Ga", 0.0, 0.8333, 0.419], ["Ga", 1.0, 0.3333, 0.419], ["N", 0.0, 0.5, 0.4057], ["N", 0.1667, 0.8333, 0.4057], ["N", 0.0, 0.0, 0.4057], ["N", 0.1667, 0.3333, 0.4057], ["N", 0.3333, 0.6667, 0.4057], ["N", 0.3333, 0.1667, 0.4057], ["N", 0.5, 0.5, 0.4057], ["N", 0.6667, 0.8333, 0.4057], ["N", 0.5, 0.0, 0.4057], ["N", 0.6667, 0.3333, 0.4057], ["N", 0.8333, 0.6667, 0.4057], ["N", 0.8333, 0.1667, 0.4057], ["Ga", 0.0, 0.5, 0.3653], ["Ga", 0.1667, 0.8333, 0.3653], ["Ga", 0.0, 0.0, 0.3653], ["Ga", 0.1667, 0.3333, 0.3653], ["Ga", 0.3333, 0.6667, 0.3653], ["Ga", 0.3333, 0.1667, 0.3653], ["Ga", 0.5, 0.5, 0.3653], ["Ga", 0.6667, 0.8333, 0.3653], ["Ga", 0.5, 0.0, 0.3653], ["Ga", 0.6667, 0.3333, 0.3653], ["Ga", 0.8333, 0.6667, 0.3653], ["Ga", 0.8333, 0.1667, 0.3653], ["N", 0.1667, 0.6667, 0.3521], ["N", 0.3333, 1.0, 0.3521], ["N", 0.1667, 0.1667, 0.3521], ["N", 0.3333, 0.5, 0.3521], ["N", 0.5, 0.8333, 0.3521], ["N", 0.5, 0.3333, 0.3521], ["N", 0.6667, 0.6667, 0.3521], ["N", 0.8333, 1.0, 0.3521], ["N", 0.6667, 0.1667, 0.3521], ["N", 0.8333, 0.5, 0.3521], ["N", 0.0, 0.8333, 0.3521], ["N", 1.0, 0.3333, 0.3521], ["H", 0.3333, 1.0, 0.331], ["H", 0.1667, 0.1667, 0.331], ["H", 0.3333, 0.5, 0.331], ["H", 0.5, 0.8333, 0.331], ["H", 0.6667, 0.6667, 0.331], ["H", 0.6667, 0.1667, 0.331], ["H", 0.8333, 0.5, 0.331], ["H", 0.0, 0.8333, 0.331], ["H", 1.0, 0.3333, 0.331], ["Ga", 0.9977, 0.4997, 0.0011], ["Ga", 0.1667, 0.8332, 0.0015], ["Ga", 0.9978, 0.0006, 0.0001], ["Ga", 0.1695, 0.3383, 0.0003], ["Ga", 0.3394, 0.6724, 0.9992], ["Ga", 0.336, 0.1677, 0.9996], ["Ga", 0.5012, 0.5027, 0.9994], ["Ga", 0.6679, 0.8394, 1.0], ["Ga", 0.4995, 0.001, 0.0006], ["Ga", 0.666, 0.3362, 0.9989], ["Ga", 0.8324, 0.6692, 0.9992], ["Ga", 0.8354, 0.1686, 0.0001], ["N", 0.168, 0.6658, 0.0127], ["N", 0.3333, 0.0008, 0.0141], ["N", 0.1681, 0.1689, 0.0119], ["N", 0.336, 0.5038, 0.0127], ["N", 0.5026, 0.8378, 0.0143], ["N", 0.4999, 0.335, 0.0131], ["N", 0.6674, 0.6716, 0.0127], ["N", 0.834, 0.0038, 0.0141], ["N", 0.6685, 0.1705, 0.012], ["N", 0.8321, 0.5026, 0.0131], ["N", 0.9991, 0.8338, 0.0129], ["N", 0.0011, 0.3338, 0.0139], ["Ga", 0.1674, 0.6664, 0.0534], ["Ga", 0.3337, 0.0004, 0.0539], ["Ga", 0.1671, 0.167, 0.053], ["Ga", 0.3341, 0.5009, 0.0533], ["Ga", 0.5005, 0.8339, 0.0538], ["Ga", 0.5, 0.3336, 0.0533], ["Ga", 0.6668, 0.6675, 0.0532], ["Ga", 0.833, 0.0004, 0.0538], ["Ga", 0.6671, 0.1674, 0.0531], ["Ga", 0.8327, 0.5004, 0.0534], ["Ga", 0.9993, 0.833, 0.0535], ["Ga", 0.0, 0.3329, 0.0539], ["N", 0.0, 0.5, 0.0669], ["N", 0.1667, 0.8333, 0.0669], ["N", 0.0, 0.0, 0.0669], ["N", 0.1667, 0.3333, 0.0669], ["N", 0.3333, 0.6667, 0.0669], ["N", 0.3333, 0.1667, 0.0669], ["N", 0.5, 0.5, 0.0669], ["N", 0.6667, 0.8333, 0.0669], ["N", 0.5, 0.0, 0.0669], ["N", 0.6667, 0.3333, 0.0669], ["N", 0.8333, 0.6667, 0.0669], ["N", 0.8333, 0.1667, 0.0669], ["Ga", 0.0, 0.5, 0.1074], ["Ga", 0.1667, 0.8333, 0.1074], ["Ga", 0.0, 0.0, 0.1074], ["Ga", 0.1667, 0.3333, 0.1074], ["Ga", 0.3333, 0.6667, 0.1074], ["Ga", 0.3333, 0.1667, 0.1074], ["Ga", 0.5, 0.5, 0.1074], ["Ga", 0.6667, 0.8333, 0.1074], ["Ga", 0.5, 0.0, 0.1074], ["Ga", 0.6667, 0.3333, 0.1074], ["Ga", 0.8333, 0.6667, 0.1074], ["Ga", 0.8333, 0.1667, 0.1074], ["N", 0.1667, 0.6667, 0.1206], ["N", 0.3333, 1.0, 0.1206], ["N", 0.1667, 0.1667, 0.1206], ["N", 0.3333, 0.5, 0.1206], ["N", 0.5, 0.8333, 0.1206], ["N", 0.5, 0.3333, 0.1206], ["N", 0.6667, 0.6667, 0.1206], ["N", 0.8333, 1.0, 0.1206], ["N", 0.6667, 0.1667, 0.1206], ["N", 0.8333, 0.5, 0.1206], ["N", 0.0, 0.8333, 0.1206], ["N", 1.0, 0.3333, 0.1206], ["Ga", 0.1667, 0.6667, 0.1611], ["Ga", 0.3333, 1.0, 0.1611], ["Ga", 0.1667, 0.1667, 0.1611], ["Ga", 0.3333, 0.5, 0.1611], ["Ga", 0.5, 0.8333, 0.1611], ["Ga", 0.5, 0.3333, 0.1611], ["Ga", 0.6667, 0.6667, 0.1611], ["Ga", 0.8333, 1.0, 0.1611], ["Ga", 0.6667, 0.1667, 0.1611], ["Ga", 0.8333, 0.5, 0.1611], ["Ga", 0.0, 0.8333, 0.1611], ["Ga", 1.0, 0.3333, 0.1611], ["N", 0.0, 0.5, 0.1743], ["N", 0.1667, 0.8333, 0.1743], ["N", 0.0, 0.0, 0.1743], ["N", 0.1667, 0.3333, 0.1743], ["N", 0.3333, 0.6667, 0.1743], ["N", 0.3333, 0.1667, 0.1743], ["N", 0.5, 0.5, 0.1743], ["N", 0.6667, 0.8333, 0.1743], ["N", 0.5, 0.0, 0.1743], ["N", 0.6667, 0.3333, 0.1743], ["N", 0.8333, 0.6667, 0.1743], ["N", 0.8333, 0.1667, 0.1743], ["Ga", 0.0, 0.5, 0.2148], ["Ga", 0.1667, 0.8333, 0.2148], ["Ga", 0.0, 0.0, 0.2148], ["Ga", 0.1667, 0.3333, 0.2148], ["Ga", 0.3333, 0.6667, 0.2148], ["Ga", 0.3333, 0.1667, 0.2148], ["Ga", 0.5, 0.5, 0.2148], ["Ga", 0.6667, 0.8333, 0.2148], ["Ga", 0.5, 0.0, 0.2148], ["Ga", 0.6667, 0.3333, 0.2148], ["Ga", 0.8333, 0.6667, 0.2148], ["Ga", 0.8333, 0.1667, 0.2148], ["N", 0.1667, 0.6667, 0.228], ["N", 0.3333, 1.0, 0.228], ["N", 0.1667, 0.1667, 0.228], ["N", 0.3333, 0.5, 0.228], ["N", 0.5, 0.8333, 0.228], ["N", 0.5, 0.3333, 0.228], ["N", 0.6667, 0.6667, 0.228], ["N", 0.8333, 1.0, 0.228], ["N", 0.6667, 0.1667, 0.228], ["N", 0.8333, 0.5, 0.228], ["N", 0.0, 0.8333, 0.228], ["N", 1.0, 0.3333, 0.228], ["H", 0.3333, 1.0, 0.2491], ["H", 0.1667, 0.1667, 0.2491], ["H", 0.3333, 0.5, 0.2491], ["H", 0.5, 0.8333, 0.2491], ["H", 0.6667, 0.6667, 0.2491], ["H", 0.6667, 0.1667, 0.2491], ["H", 0.8333, 0.5, 0.2491], ["H", 0.0, 0.8333, 0.2491], ["H", 1.0, 0.3333, 0.2491], ["O", 0.0335, 0.7185, 0.8933], ["Ta", 0.3047, 0.9815, 0.9424], ["O", 0.54, 0.6018, 0.7381], ["O", 0.6551, 0.9537, 0.6624], ["O", 0.9717, 0.9052, 0.7654], ["O", 0.6167, 0.4972, 0.7829], ["O", 0.3939, 0.655, 0.7787], ["O", 0.0023, 0.3657, 0.8313], ["O", 0.8974, 0.9008, 0.9104], ["O", 0.8536, 0.139, 0.7097], ["O", 0.017, 0.1609, 0.6656], ["O", 0.0465, 0.4657, 0.9095], ["Ta", 0.5208, 0.4238, 0.7532], ["Ta", 0.016, 0.3479, 0.9427], ["O", 0.7926, 0.4916, 0.9113], ["O", 0.3063, 0.009, 0.7654], ["O", 0.9471, 0.5579, 0.8476], ["O", 0.8096, 0.6526, 0.9608], ["Mg", 0.8207, 0.0197, 0.6382], ["Ta", 0.1046, 0.8712, 0.7735], ["O", 0.6063, 0.1443, 0.7078], ["Ta", 0.4864, 0.8353, 0.6425], ["O", 0.547, 0.2603, 0.7463], ["Ta", 0.3427, 0.2246, 0.69], ["O", 0.1905, 0.9947, 0.914], ["O", 0.0889, 0.1743, 0.8062], ["Ta", 0.0269, 0.0052, 0.8334], ["Ta", 0.0171, 0.542, 0.8135], ["Mg", 0.3428, 0.4875, 0.6349], ["O", 0.1188, 0.107, 0.712], ["O", 0.3686, 0.6689, 0.6176], ["O", 0.1429, 0.0657, 0.8669], ["Ta", 0.0774, 0.911, 0.7012], ["O", 0.3967, 0.6084, 0.6673], ["O", 0.1759, 0.3249, 0.6174], ["O", 0.6812, 0.5022, 0.719], ["O", 0.9364, 0.8386, 0.8545], ["O", 0.9822, 0.1831, 0.9176], ["O", 0.8091, 0.3867, 0.6735], ["Ta", 0.2583, 0.6181, 0.6865], ["O", 0.6747, 0.8801, 0.9624], ["O", 0.7862, 0.1387, 0.7745], ["O", 0.6773, 0.9656, 0.9168], ["O", 0.3666, 0.8202, 0.6714], ["Mg", 0.6602, 0.0007, 0.7014], ["O", 0.0409, 0.69, 0.7893], ["O", 0.6546, 0.8579, 0.7679], ["O", 0.3179, 0.6716, 0.7233], ["O", 0.1748, 0.8382, 0.9633], ["O", 0.1869, 0.0532, 0.667], ["Ta", 0.3843, 0.6481, 0.8199], ["Mg", 0.1174, 0.2097, 0.888], ["O", 0.1647, 0.3625, 0.9618], ["Ta", 0.4871, 0.7461, 0.7461], ["O", 0.535, 0.8407, 0.8167], ["O", 0.3223, 0.0482, 0.7082], ["Ta", 0.7078, 0.9702, 0.7998], ["Ta", 0.02, 0.6747, 0.6394], ["O", 0.7154, 0.1103, 0.8269], ["O", 0.8424, 0.944, 0.8157], ["O", 0.0892, 0.4485, 0.7828], ["O", 0.22, 0.6485, 0.8254], ["Ta", 0.5, 0.8492, 0.9372], ["O", 0.3143, 0.3196, 0.6597], ["Ta", 0.6966, 0.6898, 0.708], ["O", 0.8553, 0.6716, 0.6202], ["Ta", 0.4406, 0.066, 0.7379], ["O", 0.8313, 0.1748, 0.6183], ["Ta", 0.6673, 0.5037, 0.9422], ["Mg", 0.4968, 0.3177, 0.6351], ["O", 0.5283, 0.2922, 0.6779], ["Ta", 0.4422, 0.5523, 0.8905], ["Ta", 0.9048, 0.3215, 0.7635], ["O", 0.1385, 0.4175, 0.6955], ["O", 0.4937, 0.9295, 0.7413], ["O", 0.8556, 0.4096, 0.7914], ["O", 0.6595, 0.3535, 0.9608], ["O", 0.6756, 0.6507, 0.6721], ["O", 0.4455, 0.6931, 0.9109], ["O", 0.1556, 0.8056, 0.6178], ["O", 0.973, 0.5041, 0.6183], ["O", 0.4816, 0.9909, 0.9624], ["O", 0.5122, 0.4946, 0.6187], ["Ta", 0.8634, 0.2205, 0.8501], ["O", 0.4863, 0.9626, 0.6181], ["O", 0.4619, 0.6195, 0.8533], ["Ta", 0.1483, 0.1574, 0.6384], ["O", 0.6544, 0.3218, 0.6179], ["O", 0.3122, 0.169, 0.6174], ["O", 0.8838, 0.8354, 0.71], ["O", 0.2968, 0.4501, 0.8135], ["O", 0.8446, 0.3749, 0.732], ["O", 0.3438, 0.143, 0.9621], ["Ta", 0.7022, 0.342, 0.7038], ["Ta", 0.9325, 0.5148, 0.889], ["O", 0.2747, 0.3925, 0.8921], ["O", 0.9605, 0.9904, 0.9632], ["O", 0.0569, 0.2785, 0.7484], ["O", 0.3862, 0.9045, 0.9171], ["O", 0.8224, 0.3137, 0.8769], ["O", 0.3838, 0.7093, 0.9628], ["O", 0.11, 0.6093, 0.6649], ["O", 0.9603, 0.1293, 0.8597], ["O", 0.8597, 0.1772, 0.9607], ["O", 0.9945, 0.0176, 0.6177], ["Mg", 0.6809, 0.6634, 0.6326], ["O", 0.1308, 0.9542, 0.811], ["Ta", 0.0329, 0.8874, 0.8903], ["Ta", 0.0387, 0.2255, 0.7062], ["Ta", 0.8454, 0.0078, 0.9368], ["O", 0.6195, 0.811, 0.7119], ["O", 0.018, 0.7825, 0.6714], ["O", 0.1115, 0.8273, 0.7307], ["O", 0.3342, 0.3291, 0.7687], ["Mg", 0.8149, 0.325, 0.635], ["O", 0.5772, 0.522, 0.9064], ["Ta", 0.1831, 0.3307, 0.7853], ["O", 0.52, 0.5026, 0.9617], ["O", 0.3731, 0.347, 0.7168], ["O", 0.6665, 0.827, 0.6195], ["O", 0.9755, 0.4622, 0.9639]]}, "definitions": "The barrier for holes is the channel's valence edge less the insulator's, and that for electrons is the insulator's conduction edge less the channel's. By our own rule, the glass's valence edge passes over one filled level for every 20 anions, which in oxides usually puts it 0.2 to 0.7 eV under the highest, and with nitrogen can put it further. Its conduction edge passes over up to as many empty levels that are spread over fewer than ten atoms.", "run_times": ["r²SCAN and HSE06 on the channel's crystal (4 atoms): 11 s on 16 vCPUs (Intel Xeon).", "melt, quench and vibrations of the glass with PET-MAD, 6 runs (96 atoms): 1,979 to 2,067 s each on 4 vCPUs (AMD EPYC).", "r²SCAN relaxation of the glass in the DFT code, 6 runs (96 atoms): 147 to 316 s each on 16 vCPUs (AMD EPYC).", "levels of the glass in the DFT code, once with HSE06 and twice with dielectric-dependent PBE0, 6 runs (96 atoms): 260 to 437 s each on 16 vCPUs (AMD EPYC, Intel Xeon).", "melt and quench of the insulator on the channel with PET-MAD, 10 runs (289 atoms): 551 to 1,463 s each on 16 vCPUs (AMD EPYC, Intel Xeon).", "r²SCAN relaxation of the stack in the DFT code, 10 runs (379 atoms): 407 to 1,831 s each on 16 vCPUs (Intel Xeon)."]}